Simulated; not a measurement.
{"what": "The passage of one Ta atom through monolayer 1H-WS₂ with a vacancy of one W and all its six S neighbours.", "series": ["Metals through monolayer 1H-WS₂ with a vacancy of one W and all its six S neighbours (the metal changes)", "Ta through openings in monolayer 1H-WS₂ (the opening changes)"], "method": "Plane-wave PAW DFT in our DFT code, with a smooth cutoff about 330 eV, Gaussian smearing of 0.01 eV, a dipole correction and a search for lower electronic states at each minimum and top. Structures, and every value that names no other method, are from r²SCAN+rVV10 on Γ alone, at its own lattice constant. The values of HSE06+rVV10, rev-vdW-DF2, RPBE are single points at those structures, and not their own minima or saddles. HSE06's rVV10 has our DFT code's own fitted damping. RPBE has no dispersion. Each value under energies includes the change that r²SCAN+rVV10 gave on a Γ-centred 3×3 k-mesh. The periodic cell is neutral, with one guest, and the sheet free-standing, with no substrate, metal film or field. Energies are static, with no zero-point or thermal terms, and with collinear spin and no spin–orbit coupling.", "search": "The learned potential PET-MAD-S 1.6 proposed the structures: it dropped the atom on up to ten spots of each face (or of one, where they're alike) and put it at 16 random places in the sheet, all within 3.8 Å of the defect's middle, and relaxed 1 way through, of which 1 had its minima relaxed in DFT. The minima and tops given here were then relaxed in r²SCAN+rVV10, with every atom free and the cell fixed, the tops by a climbing elastic band. The atom was also dropped into the widest channel in r²SCAN+rVV10 itself. The path is the lowest over all those hops, which may be joined through copies by symmetry. Hops that looked far lower than the highest weren't climbed. No path was tried on which the atom stays behind in place of one of the sheet's, so a lower route may exist.", "lab_check": "The barriers are unchecked, as we found no measured one for a metal's passage through a known opening. Against related measurements, mostly on supported sheets or bulk crystals, r²SCAN+rVV10 missed two of our marks. Taking a top under the free atom's energy plus 0.3 eV as passable, it gave 4 of 5 reported outcomes (3 of them inferred with DFT's help), but not the only one that was blocked, Au at bilayer silica. For K on graphene it gave a binding 46% (0.46 eV) stronger, and a height just over 7% lower, than those on graphite, against marks of 25% and 7%. It met our marks on 6 bond lengths in graphene's holes (1.2% off on average; 4 are EXAFS fits of N-doped carbon powders) and on adatoms' sites and magnetism (5 of 6 right, but not Co's site).", "known_errors": "The search can miss a lower path or minimum. A second one, with other random starts and twice the effort, moved 5 of 58 random cases' barriers by over 0.1 eV: one down by 0.4 eV (53%), and four up by 8 to 14%. Another learned potential led DFT to a barrier over 0.1 eV lower in 2 of 27 (by 4 to 5%), and to such a deeper minimum in 1 of 28 (by 7% of its binding). Cells about twice as large moved 10 barriers by 0.05 eV on average (1.5% of their mean, but 45% of the smallest), and their binding energies by up to 7%, though the cases that depend most on the k-mesh weren't among them. In 4 cases VASP, on the same structures, differed by up to 0.02 eV in the barrier (at most 8%) and up to 0.13 eV in the binding energy (29% of that one).", "definitions": "A minimum counts if the guest has pulled none of the sheet's atoms from its place and lies within 4.6 Å of the defect's axis, or else only where no other was found. A landing is the lowest such one that an atom dropped from that side relaxed into, which can lie within the sheet, or at which the proposed paths stopped at over 2.1 Å from the middle on that side, if the way from there has the same top. A barrier is the path's top over that landing, so it leaves out the energy to get away again afterwards. The binding energy is the free atom's and the empty sheet's, less that of the deepest minimum that counts, which needn't lie on the path. A height is over the sheet's middle plane, as that lies about the atom. The solid metal is bcc Ta.", "empty_sheet": {"cell": "W26S48", "unstrained_lattice_constant_A": 3.17, "faces_are_alike": true, "widest_straight_channel_radius_to_the_nuclei_A": 3.11, "cell_moment_muB": {"r²SCAN+rVV10": 4.0, "HSE06+rVV10": 4.0, "rev-vdW-DF2": 2.0, "RPBE": 4.0}, "highest_filled_and_lowest_empty_level_from_the_upper_vacuum_eV": {"r²SCAN+rVV10": [-5.6, -5.21], "HSE06+rVV10": [-5.9, -5.0]}, "about": "This is the lowest form that was found from starts near the plain cut. One whose atoms have hopped to other sites could be lower.", "largest_move_as_the_opening_relaxed_A": 0.34}, "free_atom_moment_muB": {"r²SCAN+rVV10": 3.0, "HSE06+rVV10": 3.0, "rev-vdW-DF2": 3.0, "RPBE": 3.0}, "outcome": "In r²SCAN+rVV10 the opening holds the atom 7.1 eV more tightly than the perfect sheet does, not counting the sheet's own gain, so getting away costs more than passing.", "energies": {"barrier_from_above_eV": {"r²SCAN+rVV10": 0.44, "HSE06+rVV10": 0.39, "rev-vdW-DF2": 0.34, "RPBE": 0.43}, "top_over_the_free_atom_eV": {"r²SCAN+rVV10": -9.49, "HSE06+rVV10": -9.37, "rev-vdW-DF2": -9.65, "RPBE": -8.94}, "top_over_the_solid_metal_eV": {"r²SCAN+rVV10": -1.18}, "deepest_minimum_over_an_adatom_on_the_perfect_sheet_eV": {"r²SCAN+rVV10": -7.58, "HSE06+rVV10": -7.59, "rev-vdW-DF2": -7.76, "RPBE": -7.83}, "top_over_an_adatom_on_the_perfect_sheet_eV": {"r²SCAN+rVV10": -7.14, "HSE06+rVV10": -7.21, "rev-vdW-DF2": -7.41, "RPBE": -7.4}}, "rates": {"about": "log₁₀ of the passages a second of an atom at the upper landing, by Arrhenius's law with an assumed, and not calculated, attempt frequency of 10¹³ per second. It leaves out getting away on the far side, and the atom's leaving by easier ways.", "at_100_C": {"r²SCAN+rVV10": 7.1, "HSE06+rVV10": 7.7, "rev-vdW-DF2": 8.4, "RPBE": 7.2, "spread_in_decades": 1.4}, "at_400_C": {"r²SCAN+rVV10": 9.7, "HSE06+rVV10": 10.1, "rev-vdW-DF2": 10.5, "RPBE": 9.8, "spread_in_decades": 0.7}}, "landing_from_above": {"height_A": 0.51, "nearest_neighbours_A": {"S": [2.4], "W": [2.86, 2.86, 3.02, 3.02, 3.1, 3.1]}, "guest_hirshfeld_moment_muB": 0.0, "guest_bader_charge_e": 1.05, "sheet_bonds_opened": ["S–W from 2.52 to 3.89 Å"], "largest_move_of_a_sheet_atom_A": 1.31, "cell_moment_muB": {"r²SCAN+rVV10": 1.0, "HSE06+rVV10": 1.0, "rev-vdW-DF2": 1.0, "RPBE": 1.0}, "highest_filled_and_lowest_empty_level_from_the_upper_vacuum_eV": {"r²SCAN+rVV10": [-5.73, -5.27], "HSE06+rVV10": [-6.0, -5.17]}}, "top_of_the_path": {"height_A": 0.52, "nearest_neighbours_A": {"W": [2.89, 2.89, 3.0, 3.0, 3.1, 3.1]}, "guest_hirshfeld_moment_muB": 0.28, "guest_bader_charge_e": 0.84, "largest_move_of_a_sheet_atom_A": 0.34, "cell_moment_muB": {"r²SCAN+rVV10": 1.0, "HSE06+rVV10": 1.0, "rev-vdW-DF2": 1.0, "RPBE": 1.0}, "highest_filled_and_lowest_empty_level_from_the_upper_vacuum_eV": {"r²SCAN+rVV10": [-5.71, -5.4], "HSE06+rVV10": [-5.97, -5.32]}, "energy_of_bending_the_sheet_alone_eV": 1.03}, "path": {"about": "From above to below, in r²SCAN+rVV10, without the finer mesh. Energies count from the landing from above, and the images' include the smearing's entropy.", "steps": [{"minimum_eV": 0.0, "height_A": 0.51, "nearest_neighbours_A": {"S": [2.4], "W": [2.86, 2.86, 3.02, 3.02, 3.1, 3.1]}}, {"hop": "climbed", "top_eV": 0.45, "images_height_A": [0.51, 0.52, -0.04, -0.57, -0.51], "images_eV": [0.0, 0.45, 0.21, 0.39, 0.0], "images_cell_moment_muB": [1.0, 1.0, 1.0, 1.0, 1.0], "its_dips_relaxed": [{"minimum_eV": 0.21, "height_A": -0.0, "nearest_neighbours_A": {"W": [2.94, 2.94, 2.94, 2.94, 2.94, 2.94]}}]}, {"minimum_eV": 0.0, "height_A": -0.51, "nearest_neighbours_A": {"S": [2.4], "W": [2.86, 2.86, 3.02, 3.02, 3.1, 3.1]}}], "crosses_this_far_from_the_axis_A": 0.0, "higher_paths_tops_eV": [1.06]}, "structures": {"about": "Cartesian positions in Å, from r²SCAN+rVV10, of the guest and of 24 of the sheet's atoms about its way.", "cell": [[14.265, 8.236, 0.0], [-14.265, 8.236, 0.0], [0.0, 0.0, 17.0]], "empty": ["W 3.11 -0.20 0.00", "S 4.69 -0.93 1.57", "S 4.69 -0.93 -1.57", "S -2.88 1.66 1.50", "S -2.88 1.66 -1.50", "W -1.35 2.82 0.00", "S -1.54 4.54 1.58", "S -1.54 4.54 -1.58", "W 1.37 2.82 0.00", "S 2.90 1.68 1.51", "S 2.90 1.68 -1.51", "S 1.55 4.55 1.58", "S 1.55 4.55 -1.58", "W -1.76 -2.60 0.00", "S -0.01 -3.35 1.51", "S -0.01 -3.35 -1.51", "W 1.73 -2.59 0.00", "S 3.15 -3.60 1.57", "S 3.15 -3.60 -1.57", "S -3.16 -3.61 1.58", "S -3.16 -3.61 -1.58", "S -4.70 -0.94 1.58", "S -4.70 -0.94 -1.58", "W -3.11 -0.24 0.00"], "landing_from_above": ["Ta 0.09 0.05 0.55", "W 2.90 -0.17 0.03", "S 4.61 -0.85 1.55", "S 4.61 -0.88 -1.55", "S -2.87 1.68 1.56", "S -2.96 1.72 -1.58", "W -1.36 2.63 -0.05", "S -1.52 4.45 1.52", "S -1.52 4.48 -1.58", "W 1.30 2.59 0.03", "S 1.82 1.05 1.90", "S 2.93 1.69 -1.45", "S 1.57 4.41 1.55", "S 1.54 4.44 -1.55", "W -1.56 -2.51 -0.02", "S 0.02 -3.33 1.56", "S 0.01 -3.42 -1.58", "W 1.60 -2.49 -0.05", "S 3.09 -3.54 1.52", "S 3.12 -3.55 -1.58", "S -3.06 -3.55 1.54", "S -3.07 -3.56 -1.57", "S -4.60 -0.88 1.54", "S -4.61 -0.88 -1.57", "W -2.95 -0.10 -0.02"], "top_of_the_path": ["Ta 0.12 0.07 0.51", "W 2.95 -0.15 -0.06", "S 4.61 -0.89 1.51", "S 4.65 -0.91 -1.59", "S -2.91 1.70 1.58", "S -2.95 1.71 -1.55", "W -1.37 2.62 -0.01", "S -1.53 4.45 1.53", "S -1.54 4.45 -1.57", "W 1.34 2.63 -0.06", "S 2.62 1.51 1.62", "S 2.93 1.69 -1.59", "S 1.54 4.44 1.51", "S 1.54 4.48 -1.59", "W -1.55 -2.49 0.02", "S 0.02 -3.37 1.58", "S 0.00 -3.41 -1.55", "W 1.59 -2.49 -0.01", "S 3.09 -3.55 1.53", "S 3.09 -3.56 -1.57", "S -3.07 -3.55 1.56", "S -3.07 -3.54 -1.53", "S -4.61 -0.88 1.56", "S -4.60 -0.88 -1.53", "W -2.93 -0.10 0.02"]}, "run_times": ["relaxation with r²SCAN+rVV10 in our DFT code (3 atoms): 5 s on 8 vCPUs (AMD EPYC).", "starting structures, relaxed by the learned potential PET-MAD-S 1.6 (74 atoms): 61 s on 4 vCPUs (AMD EPYC).", "r²SCAN+rVV10 relaxations in our DFT code, with searches for lower electronic states, 25 runs (74 to 75 atoms): 188 to 836 s each on 16 vCPUs (AMD EPYC, Intel Xeon).", "a search for resting places and paths, by the learned potential PET-MAD-S 1.6 (75 atoms): 236 s on 8 vCPUs (AMD EPYC).", "r²SCAN+rVV10 climbing elastic band in our DFT code, with a search for lower electronic states at its top, 3 runs (75 atoms): 768 to 1,261 s each on 16 vCPUs (AMD EPYC, Intel Xeon).", "single points in our DFT code, with searches for lower electronic states, by r²SCAN+rVV10, rev-vdW-DF2, RPBE, 4 runs (1 to 75 atoms): 50 to 952 s each on 16 vCPUs (AMD EPYC, Intel Xeon).", "HSE06+rVV10 single point in our DFT code, started from r²SCAN+rVV10's, with searches for lower electronic states, 2 runs (75 atoms): 833 to 1,007 s each on 16 vCPUs (AMD EPYC, Intel Xeon).", "single points in our DFT code, with searches for lower electronic states, by r²SCAN+rVV10 (74 atoms): 256 s on 16 vCPUs (Intel Xeon).", "HSE06+rVV10 single point in our DFT code, started from r²SCAN+rVV10's, with searches for lower electronic states, 2 runs (1 to 74 atoms): 14 to 67 s each on one H200.", "r²SCAN+rVV10 relaxation of the solid metal in our DFT code (1 atoms): 18 s on 8 vCPUs (AMD EPYC)."]}